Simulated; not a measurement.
{"formula": "KAgNpBr6", "space_group": "P-31c", "property": "magnetic ground state among collinear orders", "method": {"name": "r²SCAN+rVV10", "program": "dft", "known_error": "On compounds of Ce, Yb and the actinides in our tests, it told rightly whether a magnet has a net moment or is an antiferromagnet in 29 of 41, and gave moments to 30 of 43 that have no magnetic order."}, "notes": ["The moments are spins alone, and a site's is that within a sphere whose radius is about 0.4 of its atom's shortest bond.", "The values with spin–orbit coupling rest on a further run, with no atom moved and the spins started along c. All the others leave it out. A small change in an actinide's spin doesn't show that the coupling matters little.", "A partly filled 5f shell has several states in r²SCAN, and a calculation can end in one that is up to 0.1 eV per atom above the lowest, with another gap and another ranking of the magnetic orders.", "The moments on neptunium are the spins alone, without the orbital moment, which opposes the spin and is usually as large or larger. The real moments on neptunium, and their order, may be quite different, or they may vanish.", "r²SCAN puts the filled 5f levels of neptunium too high and the empty ones too low, so the real gap may be much wider than r²SCAN's, as it was by 1.5 to 2 eV in our tests of three dioxides."], "caution": "Some of these results are doubtful; see the notes after them.", "values": {"magnetic_order": "ferromagnetic", "kind_of_order_is_decided_in_this_method": false, "net_moment_μB_per_formula_unit": 3.0, "magnetisation_T": 0.11, "site_moments_μB": {"Np": 2.98}, "with_spin_orbit": {"sizes_of_spin_moments_μB": {"Np": 2.83}, "net_spin_moment_μB_per_formula_unit": 2.88}, "without_it_on_the_same_k_points": {"sizes_of_spin_moments_μB": {"Np": 2.98}, "net_spin_moment_μB_per_formula_unit": 3.0}, "list_of_orders": [{"order": "spins opposed in 2/3 of the Np–Np pairs at 7.18 Å and 1/3 at 8.12 Å", "energy_meV_per_magnetic_atom": -172}, {"order": "spins opposed in 2/3 of the Np–Np pairs at 7.18 Å and half at 8.12 Å", "energy_meV_per_magnetic_atom": -172}, {"order": "spins opposed in 2/3 of the Np–Np pairs at 7.18 Å and 2/3 at 8.12 Å", "energy_meV_per_magnetic_atom": -172}, {"order": "spins opposed in none of the Np–Np pairs at 7.18 Å and half at 8.12 Å", "energy_meV_per_magnetic_atom": 0.0}, {"order": "parallel spins", "energy_meV_per_magnetic_atom": 0}]}, "structure": {"cell": {"a": 7.177, "c": 13.969}, "sites": [["K", "2b", 0, 0, 0], ["Ag", "2c", "1/3", "2/3", 0.25], ["Np", "2d", "2/3", "1/3", 0.25], ["Br", "12i", 0.0096, 0.3676, 0.6331]], "relaxed_in": "r²SCAN+rVV10", "starting_structure": "a calculated one from the Alexandria database"}, "ground_state": {"method": "r²SCAN+rVV10", "program": "dft", "energy_above_hull_meV_per_atom": 26}, "notes_on_the_results": {"notes": ["By their coarse meshes of k-points, the list's energies can be several meV off.", "The magnetic order is undecided, since the lowest states are too close to rank with confidence. One of them has opposed spins and no net moment, and the values are for another.", "This is the lowest state found from seven collinear starts. The list's distances and energies, per Np, are from rougher runs with fewer k-points, on the structure relaxed from parallel spins. With the full k-points, and relaxed only where that promised a gain, the best other state lies within 0.1 meV per Np of it. The list leaves out further states, from +0.3 up.", "The rougher runs and the final ones disagree by far more than their k-points explain, so they probably reached different fillings of the orbitals. So the differences from parallel spins in the list aren't couplings of the spins, and the order is in doubt."]}}